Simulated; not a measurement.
{"formula": "Ni9PdSb2", "space_group": "P4/mmm", "property": "electric field gradients and quadrupole couplings", "method": {"name": "r²SCAN", "program": "our DFT code", "known_error": "In our tests on 74 crystals, none a known magnet or with a U, 83 quadrupole couplings lay typically 10% from the measured ones, but small ones can be far off, and in four salts with nearly degenerate d orbitals Fe's Mössbauer splittings were mostly 1.6 to 3 times too large."}, "notes": ["The gradients are for atoms at rest. Vzz is the tensor's principal value of largest size. A coupling is the size of eQVzz/h, for the isotope's tabulated quadrupole moment Q (Stone, IAEA, INDC(NDS)-0833, 2021). A site's number counts its element's sites in the structure's order.", "Spin–orbit coupling is left out, which can move the gradients at and beside Sb. In our tests it moved some heavy elements' by next to nothing, and Bi's in Bi₂Se₃ by over half.", "The gradient at Pd is what is left of large parts that cancel. In our repeats of gradients over 0.3 × 10²¹ V/m² that passed our other checks, our DFT code's and VASP's sizes differed by over a quarter at 3 of 36 sites of Pd and 12 of 55 of Pt.", "The gradient at Ni1, Ni2, Ni3 and Ni4 is less sure than the known error says. In our repeats of gradients over 0.3 × 10²¹ V/m² that passed our other checks, our DFT code's and VASP's sizes differed by over a quarter at 17 of 48 sites of Ni and 12 of 44 of Ir, against 4% of all others.", "The gradients are those of the magnetic state, whose order, uneven filling of the orbitals or slight distortion can give a site a gradient or an asymmetry that the structure's symmetry forbids. Where it makes a site's atoms differ, the largest is given. An NQR line leaves out the hyperfine field of that order, which would split it.", "The remaining notes are on the crystal's structure and ground state.", "r²SCAN can give a metal moments that are too large, or that the real one lacks, and can choose the wrong order."], "caution": "Some of these results are doubtful; see the notes after them.", "values": {"sites": {"Ni1": {"Vzz_1e21_V_per_m2": 1.88, "asymmetry": 0.0, "isotope": "61Ni", "quadrupole_coupling_size_MHz": 7.35, "highest_NQR_line_MHz": 3.67}, "Ni2": {"Vzz_1e21_V_per_m2": -4.93, "asymmetry": 0.2, "isotope": "61Ni", "quadrupole_coupling_size_MHz": 19.3, "highest_NQR_line_MHz": 9.72}, "Ni3": {"Vzz_1e21_V_per_m2": -5.28, "asymmetry": 0.0, "isotope": "61Ni", "quadrupole_coupling_size_MHz": 20.7, "highest_NQR_line_MHz": 10.3}, "Ni4": {"Vzz_1e21_V_per_m2": 1.1, "asymmetry": 0.15, "isotope": "61Ni", "quadrupole_coupling_size_MHz": 4.31, "highest_NQR_line_MHz": 2.16}, "Pd": {"Vzz_1e21_V_per_m2": -1.49, "asymmetry": 0.0, "isotope": "105Pd", "quadrupole_coupling_size_MHz": 23.7, "highest_NQR_line_MHz": 7.11}, "Sb": {"Vzz_1e21_V_per_m2": 0.25, "asymmetry": 0.0, "Vzz_axis": "along c", "isotope": "121Sb", "quadrupole_coupling_size_MHz": 3.25, "highest_NQR_line_MHz": 0.976}}}, "structure": {"cell": {"a": 3.669, "c": 10.962}, "sites": [["Ni", "1a", 0, 0, 0], ["Ni", "2e", 0, 0.5, 0.5], ["Ni", "2g", 0, 0, 0.3351], ["Ni", "4i", 0, 0.5, 0.1621], ["Pd", "1c", 0.5, 0.5, 0], ["Sb", "2h", 0.5, 0.5, 0.3273]], "relaxed_in": "r²SCAN", "starting_structure": "a calculated one from the Alexandria database"}, "ground_state": {"method": "r²SCAN", "program": "our DFT code", "energy_above_hull_meV_per_atom": 86, "magnetic_order": "ferromagnetic"}, "notes_on_the_results": {"notes": ["At Sb, a coarser mesh of k-points changes the gradient by 11%.", "By Löwdin's projections, Sb's p orbital along the axis of Vzz holds 1.21 electrons, and the two across it 1.21 each on average. These counts move charge from anions to cations, so they compare only between sites with like neighbours, and to about 0.03 electron. In our tests an imbalance of under 0.2 electron followed the gradient poorly.", "At Ni1, Ni2, Ni3, Ni4 and Pd, a coarser mesh of k-points may change the gradient by up to a quarter, or by 0.04 × 10²¹ V/m² where it is small."]}, "run_times": {"this_property": ["Our DFT code, r²SCAN single point with electric field gradients, 2 runs (12 atoms, spin-polarised): 53 s (1,152 k-points) and 81 s (588 k-points) on 16 vCPUs (Intel Xeon).", "Our DFT code, r²SCAN single point (12 atoms, 784 k-points, spin-polarised): 2.3 min on 16 vCPUs (Intel Xeon).", "Together these used 72 vCPU-minutes."]}}